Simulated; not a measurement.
{"material": "amorphous Zr₆₇Hf₂₅Si₈ oxide", "nominal_atomic_percent": {"Hf": 8.33, "O": 66.67, "Si": 2.67, "Zr": 22.33}, "how_its_cells_were_made": "The learned potential PET-MAD-S 1.6 cooled 6 melts of about 100 atoms (starting temperature 4000 to 4500 K) at 88 to 99 K/ps, with its pressure corrected to DFT's, to 45% of their starting temperature, and then to 300 K in a few ps. VASP, in r²SCAN+rVV10 without spin, then relaxed each glass's atoms and volume at 0 K. Springs kept the hot anions from pairing. So fast a quench leaves more disorder than a real glass has, and the composition may really crystallise or unmix.", "cell": "Number 4 of 6. One cell's values scatter about the glass's.", "atoms_in_the_cell": {"Hf": 8, "O": 66, "Si": 3, "Zr": 22}, "structure": {"method": "A learned potential's quench, last relaxed in r²SCAN+rVV10 by our DFT code.", "cubic_cell_side_angstrom": 10.611, "positions_angstrom": {"Hf": [[1.92, 10.05, 7.06], [8.02, 10.42, 1.96], [2.06, 2.2, 5.11], [4.9, 1.4, 3.32], [7.28, 2.72, 5.78], [10.21, 7.38, 0.62], [10.14, 2.74, 3.2], [4.58, 5.88, 9.64]], "O": [[0.7, 1.27, 6.55], [3.04, 5.41, 8.23], [8.21, 0.42, 10.54], [4.55, 9.69, 10.44], [4.03, 10.47, 2.23], [9.5, 9.21, 1.25], [5.87, 2.23, 10.26], [3.78, 7.36, 0.41], [8.03, 3.38, 9.98], [0.52, 7.01, 2.27], [6.18, 5.19, 0.26], [2.78, 1.99, 3.13], [3.24, 4.84, 0.05], [9.94, 1.7, 9.26], [9.59, 5.07, 3.59], [9.87, 8.7, 9.32], [0.51, 6.33, 7.68], [0.06, 3.95, 8.14], [0.16, 9.34, 6.35], [8.34, 4.19, 6.71], [1.34, 3.32, 10.15], [0.66, 3.71, 4.66], [1.12, 6.21, 5.28], [1.52, 9.66, 0.62], [3.83, 10.23, 8.12], [10.12, 5.37, 10.5], [5.95, 9.27, 6.62], [6.66, 1.39, 2.19], [6.12, 6.96, 5.24], [3.82, 5.6, 5.7], [6.02, 4.37, 5.49], [3.46, 2.36, 8.42], [4.4, 7.59, 8.54], [8.58, 10.3, 3.85], [1.93, 8.29, 8.06], [4.1, 2.68, 5.13], [8.73, 3.12, 1.78], [8.18, 7.36, 3.85], [0.02, 1.32, 1.35], [4.91, 3.24, 2.22], [0.53, 1.1, 3.94], [7.01, 4.87, 3.13], [5.88, 2.33, 7.27], [3.94, 7.73, 3.46], [7.47, 7.49, 8.02], [3.12, 5.03, 3.04], [8.4, 9.28, 6.14], [6.44, 7.79, 10.6], [8.34, 1.3, 6.98], [1.35, 7.13, 10.26], [4.79, 9.94, 4.54], [6.25, 1.2, 4.87], [2.09, 9.6, 3.68], [8.31, 6.42, 1.48], [6.2, 0.22, 8.66], [2.99, 8.53, 5.84], [6.59, 9.23, 2.52], [5.75, 6.77, 2.23], [1.42, 0.23, 8.92], [3.04, 1.6, 0.6], [9.03, 6.46, 6.25], [2.14, 3.5, 6.68], [3.06, 0.56, 5.86], [5.64, 5.07, 8.05], [8.87, 2.26, 4.64], [0.88, 3.89, 2.02]], "Si": [[3.44, 9.0, 4.35], [8.29, 5.92, 3.16], [6.75, 6.53, 0.97]], "Zr": [[5.04, 0.43, 6.51], [2.75, 8.69, 9.82], [7.66, 1.66, 8.95], [9.92, 3.3, 0.09], [4.81, 8.61, 1.65], [9.56, 0.33, 5.55], [4.34, 1.07, 9.73], [7.05, 5.85, 6.73], [1.86, 0.32, 2.22], [10.33, 10.52, 10.3], [10.33, 4.87, 6.35], [6.74, 3.25, 1.2], [1.16, 5.55, 3.38], [9.53, 8.04, 7.39], [7.01, 8.81, 4.7], [2.88, 3.48, 1.45], [1.32, 2.31, 8.3], [5.97, 8.81, 8.63], [4.26, 3.84, 6.87], [2.46, 6.75, 6.71], [1.29, 5.31, 9.41], [5.01, 5.64, 3.95]]}}, "density": {"method": "The volume that VASP's r²SCAN+rVV10 gave after the learned potential's quench.", "known_error": "It was 4% from the measured density (root mean square) in 45 oxide glasses and dense films.", "g_per_cm3": 6.36}, "thermal_conductivity": {"method": "Calculated by the harmonic theory of Allen and Feldman, in r²SCAN+rVV10 without spin, by our plane-wave PAW DFT code. That relaxed the cell's atoms again at its volume, to 0.003 eV/Å, and found its force constants by perturbation theory, at 500 eV and Γ. They were interpolated to 4×4×4 wavevectors, with the long-ranged forces of the Born charges. A mode's diffusivity sums its couplings to the others by the heat flux, and we gave that sum's delta function a Gaussian's standard deviation of 1.2 meV, which is four spacings of the lower half of the modes. The modes have Bose–Einstein statistics, and the structure is frozen at every temperature. Anharmonicity, the long free paths of sound waves, any electrons' heat and a film's interfaces are left out.", "known_error": "It usually reads low, and it failed its check on films. For about 55 bulk oxide glasses at room temperature, it gave a median 0.8 of the measured value, and 0.65 to 1.1 for eight in ten. About a quarter of those were measured as diffusivities, which we multiplied by our own heat capacities. For 19 oxide and nitride films the median was 0.8 too, but that range was 0.5 to 1.6, and it predicted the changes between one laboratory's films no better than assuming none. In–Zn and In–Ga–Zn oxides read 0.45 to 0.75, and no oxide of Hf or Zr could be checked. Other temperatures are nearly unchecked, and the cold values can be much lower still, as Si₃N₄'s was at 100 K.", "at_300_k_w_per_m_k": 0.96, "along_x_y_and_z_at_300_k_w_per_m_k": [0.954, 0.945, 0.981], "by_temperature_w_per_m_k": {"100 K": 0.445, "150 K": 0.642, "200 K": 0.787, "250 K": 0.888, "300 K": 0.96, "400 K": 1.05, "500 K": 1.1, "600 K": 1.13}}, "dielectric_response": {"method": "Perturbation theory in r²SCAN+rVV10 by our DFT code, on a shifted 2×2×2 mesh, with the ions' part from the harmonic modes at Γ. One soft mode can dominate that part in a cell.", "known_error": "These weren't themselves checked against measurements. In 356 oxide cells both constants were a median 2% above those of a method in VASP, whose static constant erred by about 25% against measured oxides. That one was 1.6 to 1.8 times too high for five of nine films with much La or Zr, and only 0.4 to 0.6 of the four highest measured constants, those of Nb₂O₅, SrTa₂O₆, LaLuO₃ and a bismuth borate.", "electronic_dielectric_constant": 4.56, "static_dielectric_constant": 21.8, "mean_born_charges_e": {"Hf": 5.11, "O": -2.5, "Si": 3.61, "Zr": 5.15}}, "run_times": ["r²SCAN+rVV10 relaxation, perturbation theory with a field and Allen–Feldman sums in our DFT code (99 atoms): 567 s on 16 vCPUs (AMD EPYC)."]}